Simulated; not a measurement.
{"formula": "Cu5Si", "space_group": "Cmmm", "property": "Bader charges", "method": {"name": "r²SCAN, with Bader's analysis of the density", "program": "our DFT code", "known_error": "In our tests on over 100 crystals, our DFT code's and VASP's mean charges of an element differed by 0.01 e in the median, and by about 0.3 e at most, in perchlorates, where our DFT code's match a calculation with all the electrons."}, "notes": ["A Bader charge is not an oxidation state: in a salt it's usually smaller, and in an alloy it also counts how the atoms share the space.", "Our own script averages the atoms' charges, and gives any maximum of the density on a bond between two like atoms of a non-metal or metalloid to those atoms.", "Electrons between the atoms, as in an electride, count as an atom's unless the density has a maximum there."], "caution": "The crystal's structure or ground state is in some doubt; see the notes after the results.", "structure": {"cell": {"a": 3.627, "b": 10.497, "c": 3.64}, "sites": [["Cu", "2a", 0, 0, 0], ["Cu", "4i", 0, 0.3337, 0], ["Cu", "4j", 0, 0.1629, 0.5], ["Si", "2c", 0.5, 0, 0.5]], "relaxed_in": "r²SCAN", "starting_structure": "a calculated one from the Alexandria database"}, "values": {"mean_charges_e": {"Cu": -0.02, "Si": 0.08}, "mean_basin_volumes_Å3": {"Cu": 11.3, "Si": 13.0}}, "ground_state": {"method": "r²SCAN", "program": "our DFT code", "energy_above_hull_meV_per_atom": 28, "magnetic_order": "none"}, "notes_on_the_results": {"notes": ["The remaining notes are on the crystal's structure and ground state.", "Another structure of this formula, one from Alexandria in space group P-62m, lies 13 meV per atom below the crystal."]}, "run_times": {"this_property": ["Our DFT code, r²SCAN single point with Bader charges (6 atoms, 1,344 k-points): 28 s on 4 vCPUs (AMD EPYC)."]}}